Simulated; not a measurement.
{"formula": "Sc2PdGe2", "space_group": "C2/m", "property": "relaxed structure and formation energy", "method": {"name": "r²SCAN", "program": "dft", "known_error": "On alloys and other crystals with few anions or none in our tests, it missed measured formation enthalpies by 0.05 eV per atom and volumes by 1.5% on average. Its competing phases and elements may have used any of our builds. Put on one zero, their energies agreed within 0.13 meV per atom in nine of ten, but about one magnetic run in fifty ended in another state."}, "notes": ["A learned potential took the relaxation's first steps, and DFT finished it. No distortion of lower symmetry was looked for, except any that an order of spins or orbitals brings, so the crystal may be unstable against one.", "The hull is built from a list of measured and predicted phases of these elements, in the same method. Most of those were relaxed by a learned potential and then loosely by DFT, which in a few left the potential's cell as it was.", "In our tests the cohesive energies of 22 transition metals missed by 0.4 eV per atom on average, and a compound carries its elements' errors in proportion.", "The states at the Fermi level are averaged over about 0.1 eV.", "A label such as Sc1 counts that element's sites, in the structure's order.", "The formation energy is relative to hcp Sc (ferromagnetic in r²SCAN, unlike the real metal; the moments lower that metal by about 40 meV per Sc atom), fcc Pd (ferromagnetic in r²SCAN, unlike the real metal; the moments lower that metal by about 10 meV per Pd atom) and diamond Ge."], "caution": "Some of these results are doubtful; see the notes after them.", "values": {"formation_energy_eV_per_atom": -0.917, "energy_above_hull_meV_per_atom": 24, "cohesive_energy_eV_per_atom": 4.9, "band_gap_eV": 0.0, "states_at_fermi_level_per_eV_per_atom": 0.49, "unenhanced_sommerfeld_coefficient_mJ_per_K2_per_mol_of_atoms": 1.16, "density_g_per_cm3": 6.25, "volume_Å3_per_atom": 18.15, "magnetic_order": "ferromagnetic", "kind_of_order_is_decided_in_this_method": true, "net_moment_μB_per_formula_unit": 0.44, "dimensions_of_bonding": 3, "is_polar": false, "nearest_neighbours_Å": {"Pd–Ge": 2.46, "Sc–Ge": 2.78}, "neighbours": {"Sc1": "6 Ge (2 at 2.80, 2 at 2.89 and 2 at 3.00 Å), 4 Pd (2 at 2.93, 1 at 3.07 and 1 at 3.08 Å) and 5 Sc (2 at 3.41, 2 at 3.63 and 1 at 3.68 Å) [1 more Ge at 3.38 Å]", "Sc2": "6 Ge at 2.78 to 3.04 Å, 2 Pd at 3.11 Å and 7 Sc at 3.29 to 3.68 Å", "Pd": "4 Ge (2 at 2.46, 1 at 2.56 and 1 at 2.62 Å) and 6 Sc at 2.93 to 3.11 Å", "Ge1": "3 Pd (2 at 2.46 and 1 at 2.62 Å), 1 Ge at 2.46 Å and 5 Sc (1 at 2.78, 2 at 2.89 and 2 at 3.00 Å)", "Ge2": "1 Pd at 2.56 Å, 1 Ge at 2.61 Å and 7 Sc at 2.80 to 3.04 Å"}, "shortest_distances_of_other_pairs_Å": {"Pd–Pd": 3.25}, "lowest_mixture_of_other_formulas": [{"formula": "ScPdGe", "space_group": "P-62m", "share_of_atoms": 0.6, "formation_energy_eV_per_atom": -0.973, "structure_is_from": "the Materials Project"}, {"formula": "ScGe", "space_group": "Cmcm", "share_of_atoms": 0.4, "formation_energy_eV_per_atom": -0.895, "structure_is_from": "the Materials Project"}], "energy_above_that_mixture_meV_per_atom": 24}, "structure": {"cell": {"a": 10.232, "b": 4.127, "c": 9.696, "beta": 117.54}, "sites": [["Sc", "4i", 0.0019, 0, 0.3251], ["Sc", "4i", 0.1808, 0, 0.1033], ["Pd", "4i", 0.2823, 0, 0.6415], ["Ge", "4i", 0.3648, 0, 0.4228], ["Ge", "4i", 0.4676, 0, 0.1152]], "relaxed_in": "r²SCAN", "before_relaxation": {"source": "a guess, made by putting other elements into a known structure and scaling its cell", "space_group": "C2/m", "cell": {"a": 10.074, "b": 4.147, "c": 9.769, "beta": 117.01}, "sites": [["Sc", "4i", 0.0079, 0, 0.328], ["Sc", "4i", 0.1845, 0, 0.1077], ["Pd", "4i", 0.2776, 0, 0.655], ["Ge", "4i", 0.3617, 0, 0.4336], ["Ge", "4i", 0.4699, 0, 0.1143]]}}, "notes_on_the_results": {"notes": ["Another structure of this formula, one from OQMD in space group P4/mbm, lies 3 meV per atom above the crystal, which counts as a tie, and its volume is about 2% smaller.", "DFT often gives a metal weak moments that the real one lacks, so this one's may not be real."]}, "run_times": {"relaxation_and_ground_state": ["The learned potential PET-MAD, first guess at the structure, which DFT may not use (10 atoms): 22 s on 4 vCPUs (Intel Xeon).", "r²SCAN single point, 2 runs (10 atoms): 12 s (200 k-points, light settings) and 27 s (64 k-points, spin-polarised) on 4 vCPUs (Intel Xeon).", "r²SCAN single point, 18 runs (spin-polarised): from 7 s (10 atoms, 200 k-points, light settings) to 75 s (20 atoms, 100 k-points, light settings) on 16 vCPUs, summing to 11 min.", "r²SCAN relaxation, 2 runs (spin-polarised): 29 s (10 atoms, 240 k-points, 7 steps) and 54 s (20 atoms, 288 k-points, 4 steps) on 16 vCPUs.", "r²SCAN single point with band energies (10 atoms, 576 k-points, bands at 346 k-points, spin-polarised): 39 s on 16 vCPUs (Intel Xeon).", "Together these used 3.4 vCPU-hours."]}}